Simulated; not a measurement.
{"formula": "LaPd2As2", "space_group": "I4/mmm", "property": "sound speeds, the Debye temperature, and rough estimates of the thermal conductivity", "method": {"name": "Christoffel's equation for sound, starting from the crystal as relaxed in optB88-vdW", "program": "VASP 6.6.1", "run_in": "optB88-vdW", "by_quantity": ["Debye temperature, longitudinal speed of sound, transverse speed of sound: optB88-vdW, from the elastic constants"], "in_general": "The elastic constants, from strained cells in the ground state's own method, give the speeds and the Debye temperature. Cahill's model gives the conductivity of a glass, and Slack's formula a rough one for the crystal, with no scattering calculated and the anharmonicity guessed from Poisson's ratio. In our test on 51 measured crystals, with r²SCAN's elastic constants, Slack's was typically off by a factor of 2.6, either way. The ground state's own program gives the stresses. Our own scripts fit the elastic constants to them, and apply the published formulas."}, "caution": "Some of these results are doubtful; see the notes after them.", "structure": {"cell": {"a": 4.361, "c": 10.476}, "sites": [["La", "2a", 0, 0, 0], ["Pd", "4d", 0, 0.5, 0.25], ["As", "4e", 0, 0, 0.3791]], "relaxed_in": "optB88-vdW", "starting_structure": "a calculated one from the Materials Project"}, "values": {"longitudinal_sound_speed_of_a_polycrystal_in_km/s": 3.45, "shear_sound_speed_of_a_polycrystal_in_km/s": 1.59, "Debye_mean_of_the_sound_speeds_in_km/s": 1.88, "highest_sound_speed_in_any_direction_in_km/s": 4.17, "lowest_sound_speed_in_any_direction_in_km/s": 1.17, "acoustic_impedance_of_a_polycrystal_in_MRayl": 28.9, "Debye_temperature_from_the_elastic_constants_in_K": 206, "least_lattice_thermal_conductivity_at_300_K_by_Cahill's_model_in_W/(m_K)": 0.48, "lattice_thermal_conductivity_at_300_K_by_Slack's_formula_in_W/(m_K)": null}, "notes_on_the_results": {"notes": ["Sound, from the elastic constants by VASP's optB88-vdW: in a polycrystal 3.45 km/s lengthwise and 1.59 in shear, from a bulk modulus of 71.7 GPa, a shear modulus of 21.0 GPa and a density of 8.36 g/cm³. Its acoustic impedance is 28.9 MRayl.", "The three waves' speeds in km/s are 3.70, 1.91 and 1.74 along a; 4.12, 1.91 and 1.91 along c. Over all directions they range from 1.17 to 4.17.", "Debye temperature: 206 K, from a mean speed of 1.88 km/s, which is over the single crystal's directions and weights the slowest waves most.", "Cahill's model gives 0.48 W/(m K) at 300 K for the conductivity that its lattice would have as a glass, which is roughly the least that it could have.", "In optB88-vdW it is a metal, whose electrons carry and scatter heat, so Slack's estimate is left out.", "A strain moves atoms by up to 0.29 Å, so a constant may depend on the strain's size."]}, "run_times": {"this_calculation": ["The learned potential PET-OMat, finite-difference Hessian to precondition DFT's relaxation, 5 runs (5 atoms): 9 to 10 s each on 4 vCPUs (AMD EPYC), summing to 48 s.", "VASP, optB88-vdW relaxation in a fixed cell for the elastic constants, 5 runs (5 atoms, 16×16×16 k-mesh): from 4.5 min (2 steps) to 5.4 h (17 steps) on 16 vCPUs (AMD EPYC), summing to 7.9 h.", "VASP, optB88-vdW single point for the elastic constants (5 atoms, 16×16×16 k-mesh): 5.1 min on 16 vCPUs (AMD EPYC).", "Together these used 127 vCPU-hours."]}}